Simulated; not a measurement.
{"formula": "MnSiO3", "space_group": "P-1", "property": "vacancy", "of": {"defect": "Mn vacancy", "site": ["Mn", "2i", 0.0285, 0.1229, 0.1467], "charge": 0}, "method": {"name": "r²SCAN+U (U = 1.7 eV on Mn) supercell, relaxed in a fixed cell", "program": "dft"}, "notes": ["It is in a ferrimagnetic supercell of 100 atoms that repeats every 9.8 Å.", "With a U, the energy of elemental Mn has a shift that is fitted to measured formation enthalpies.", "In the compound the chemical potential of Mn is at most its element's, and wherever it is lower, the vacancy costs less by as much.", "Only the neutral defect was calculated, though in a crystal with a gap a charged one may cost less.", "An element's sites are numbered in the order in which the structure lists them.", "The remaining notes are on the crystal's structure and ground state.", "In our tests on oxides of divalent Mn or Ni, the gap in r²SCAN with a U was mostly too narrow, by up to 1.8 eV.", "r²SCAN+U can choose the wrong magnetic order, or give one to a crystal that really has none."], "caution": "The crystal's structure or ground state is in some doubt; see the notes after the results.", "values": {"formation_energy_with_its_atom_put_in_its_element_eV": 4.33, "element_as": "Mn's fitted energy", "change_of_net_moment_muB": -5.0}, "structure": {"cell": {"a": 6.706, "b": 7.642, "c": 11.86, "alpha": 105.6, "beta": 92.3, "gamma": 94.4}, "sites": [["Mn", "2i", 0.0285, 0.1229, 0.1467], ["Mn", "2i", 0.1296, 0.316, 0.4455], ["Mn", "2i", 0.1851, 0.5089, 0.7292], ["Mn", "2i", 0.2004, 0.6986, 0.0278], ["Mn", "2i", 0.3464, 0.9657, 0.2925], ["Si", "2i", 0.1507, 0.076, 0.6538], ["Si", "2i", 0.2456, 0.2545, 0.9091], ["Si", "2i", 0.2989, 0.5486, 0.2662], ["Si", "2i", 0.3628, 0.7404, 0.5335], ["Si", "2i", 0.4967, 0.2237, 0.1226], ["O", "2i", 0.0426, 0.0441, 0.3187], ["O", "2i", 0.0587, 0.1544, 0.9587], ["O", "2i", 0.1063, 0.2515, 0.6107], ["O", "2i", 0.11, 0.4053, 0.2689], ["O", "2i", 0.1858, 0.4511, 0.9032], ["O", "2i", 0.1954, 0.5995, 0.5658], ["O", "2i", 0.2603, 0.6961, 0.1951], ["O", "2i", 0.2664, 0.7982, 0.8704], ["O", "2i", 0.2824, 0.9449, 0.5589], ["O", "2i", 0.2984, 0.1398, 0.7765], ["O", "2i", 0.339, 0.0696, 0.1435], ["O", "2i", 0.3897, 0.6762, 0.3932], ["O", "2i", 0.4196, 0.23, 0.3997], ["O", "2i", 0.4481, 0.2587, 0.9927], ["O", "2i", 0.484, 0.4265, 0.2161]], "relaxed_in": "r²SCAN+U (U = 1.7 eV on Mn)", "starting_structure": "a measured one from the Crystallography Open Database"}, "ground_state": {"method": "r²SCAN+U", "program": "dft", "energy_above_hull_meV_per_atom": 0, "magnetic_order": "ferrimagnetic", "kind_of_order_is_decided_in_this_method": false}, "notes_on_the_results": {"notes": ["Of the sites that DFT relaxed, the cheapest is Mn1.", "Relaxing moves the nearest atoms: 6 O by 0.04 to 0.38 Å outwards. The distances that shorten by 0.4 Å or more, to under 3.6 Å, are 2 Mn–O from 2.83 to 2.37 Å, 1 O–Si from 3.95 to 3.40 Å, 1 O–O from 3.22 to 2.81 Å, 2 O–O from 3.42 to 2.83 Å, 1 O–O from 3.46 to 3.04 Å and 1 O–O from 4.03 to 3.52 Å.", "The crystal's gap in r²SCAN+U is 3.25 eV, and the vacancy leaves 2.0 empty states in it, about 0.8 eV above the valence band. Its filled levels lie up to about 0.2 eV above the valence band.", "If Mn's charge in the crystal is +2, as was assumed, its vacancy leaves two holes. A U can hold them on single atoms, so relaxations were started with them on chosen atoms, and with none chosen. In the lowest, they go mainly to 1 Mn at 3.2 Å and 1 Mn at 3.5 Å from the empty site. The moment within those atoms' spheres is 3.3 to 3.5 μB, against 4.1 to 4.3 in the crystal. Of the four starts, three ended in that state. The start on 2 Mn at 3.2 Å ended with them on 2 Mn at 3.2 Å, 0.12 eV higher. No start put a lone hole on a single anion. Other placements may be lower.", "A learned potential (PET-OMat) gave DFT its first guesses, and found no other low minimum by pushing the atoms around this vacancy. Two further starting structures for DFT, on one of the sites, had a new bond between two of the vacancy's anions. Those gave no clearly lower form. Also relaxed: another Mn1, 0.01 eV higher (its largest move is O's 0.49 Å and its shortest new contact is Mn–O at 2.36 Å); Mn1 from a starting structure with bonded anions, 0.08 eV higher (its largest move is O's 0.50 Å); Mn3, 0.11 eV higher (its largest move is O's 0.67 Å and its shortest new contact is Mn–O at 2.32 Å); Mn5, 0.11 eV higher; another Mn3, 0.12 eV higher; another Mn5, 0.13 eV higher; Mn4 from its first guess, 0.20 eV higher; another Mn4, 0.23 eV higher; Mn4 from a pushed guess, 0.24 eV higher; Mn2, 0.42 eV higher; another Mn2, 0.42 eV higher.", "The remaining notes are on the crystal's structure and ground state.", "The magnetic order is undecided, since the lowest states are too close to rank with confidence.", "The gap depends on the order: in r²SCAN+U and on the same k-points, another state, with opposed spins and no net moment, has a gap that is 0.08 eV wider."]}, "run_times": {"this_property": ["The learned potential PET-OMat, relaxations of a supercell with a vacancy (99 atoms, 10 defect positions): 21 min on 16 vCPUs (AMD EPYC).", "r²SCAN+U relaxation in a fixed cell, 47 runs (8 k-points, spin-polarised): from 1.9 min (100 atoms, 6 steps) to 6.8 min (99 atoms, 13 steps) on 16 vCPUs (AMD EPYC), summing to 3.6 h.", "r²SCAN+U single point, 2 runs (50 atoms, spin-polarised): 62 s (16 k-points) and 2.6 min (36 k-points) on 4 vCPUs.", "r²SCAN+U single point, 7 runs (99 atoms, 18 k-points, spin-polarised): 1.9 to 3.9 min each on 16 vCPUs, summing to 20 min.", "Together these used 69 vCPU-hours.", "Its runs, timed or not, include those on the perfect crystal, but not any shared ones behind its element's energy."]}}